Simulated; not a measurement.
{"formula": "C10H10BrClN2OS", "space_group": "P-1", "property": "band gap", "method": {"name": "HSE06, without phonons or spin–orbit coupling, but for the values that name the coupling", "program": "dft", "known_error": ""}, "notes": ["Coordinates of k are in the reciprocal axes of the conventional cell."], "values": {"band_gap_eV": 3.3, "gap_type": "indirect", "valence_top_at": "zone-boundary point k = (0.5, −0.5, 0)", "conduction_bottom_at": "zone-boundary point k = (0.5, 0, 0)", "least_direct_gap_eV": 3.36, "least_direct_gap_at": "zone-boundary point k = (0.5, 0, 0)", "band_gap_with_spin_orbit_eV": 3.3}, "structure": {"cell": {"a": 5.307, "b": 8.123, "c": 13.541, "alpha": 92.9, "beta": 95.34, "gamma": 92.01}, "sites": [["C", "2i", -0.0093, 0.3696, 0.3394], ["C", "2i", 0.1303, 0.7403, 0.5906], ["C", "2i", 0.1779, 0.9138, 0.6356], ["C", "2i", 0.263, 0.6331, 0.0658], ["C", "2i", 0.2767, 0.1922, 0.9158], ["C", "2i", 0.3572, 0.567, 0.3314], ["C", "2i", 0.352, 0.6963, 0.9821], ["C", "2i", 0.3663, 0.2572, 0.832], ["C", "2i", 0.4021, 0.6539, 0.1588], ["C", "2i", 0.4157, 0.2176, 0.0075], ["H", "2i", 0.0227, 0.7404, 0.5179], ["H", "2i", 0.082, 0.5657, 0.0602], ["H", "2i", 0.0977, 0.1225, 0.909], ["H", "2i", 0.1289, 0.5047, 0.2117], ["H", "2i", 0.2701, 0.4409, 0.4509], ["H", "2i", 0.2731, 0.9151, 0.7104], ["H", "2i", 0.3151, 0.6905, 0.5787], ["H", "2i", 0.2859, 0.9891, 0.5891], ["H", "2i", 0.245, 0.6783, 0.9101], ["H", "2i", 0.2559, 0.239, 0.761], ["O", "2i", 0.1, 0.6228, 0.7468], ["N", "2i", 0.2047, 0.4588, 0.3788], ["N", "2i", 0.2906, 0.5756, 0.2346], ["S", "2i", 0.403, 0.3291, 0.6005], ["Br", "2i", 0.2862, 0.1372, 0.1229], ["Cl", "2i", 0.1186, 0.9854, 0.3544]], "relaxed_in": "r²SCAN+rVV10", "starting_structure": "a measured one from the Crystallography Open Database"}, "ground_state": {"method": "r²SCAN+rVV10", "program": "dft", "energy_above_hull_meV_per_atom": 272, "band_gap_eV": 2.61, "magnetic_order": "none"}, "notes_on_the_results": {"notes": ["Spin–orbit coupling doesn't change the gap in r²SCAN on this structure, and so is taken not to change HSE06's.", "The remaining notes are on the crystal's structure and ground state.", "Its volume ends 6% smaller than in the measured structure from which it began. The calculation leaves out thermal and zero-point expansion."]}, "run_times": {"this_property": ["HSE06 single point with band energies (52 atoms, 20 k-points, bands at 6 k-points): 30 s on 32 vCPUs (AMD EPYC).", "r²SCAN single point, 2 runs (52 atoms): 8 s (20 k-points) and 17 s (80 k-points) on 16 vCPUs (AMD EPYC).", "r²SCAN single point with band energies, 3 runs (52 atoms, 20 k-points): from 9 s (bands at 15 k-points) to 23 s (bands at 59 k-points) on 16 vCPUs (AMD EPYC), summing to 53 s.", "r²SCAN+SOC single point with band energies (52 atoms, 20 k-points, with a search for the band edges over many further k-points): 25 s on 16 vCPUs (AMD EPYC).", "Together these used 43 vCPU-minutes.", "Of these, the runs added for a study of the band edges with spin–orbit coupling (methods run: r²SCAN, r²SCAN+SOC) used 27 vCPU-minutes.", "A calculation may also rest on runs that weren't added for it."]}}